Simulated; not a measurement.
{"material": "Ge/Si₀.₇₁₈₇₅Ge₀.₂₈₁₂₅ on Si₀.₂₅Ge₀.₇₅(001)", "family": "junctions of silicon, germanium and tin", "design": {"substrate": "Si0.25Ge0.75", "face": "001", "first": "Ge", "second": "Si0.71875Ge0.28125"}, "junction": "Ge/Si₀.₇₁₈₇₅Ge₀.₂₈₁₂₅ on Si₀.₂₅Ge₀.₇₅(001)", "substrate": "Si0.25Ge0.75", "face": "001", "method": "VASP. Each layer is strained to the substrate's lattice and relaxed in r²SCAN+rVV10. Its band edges are HSE06's, plus the shift that spin–orbit coupling gives the valence edge in r²SCAN. A superlattice of the two, relaxed in r²SCAN, lines them up. An alloy's conduction edge is the centre of its lowest unfolded valley. Its valence edge comes from the centre of its cell's three top levels, split again by the standard three-band formula, with its parents' calculated splitting under this strain and the cell's own strength of spin–orbit coupling.", "check_against_measurements": {"summary": "Against 19 measured junctions on (001), the barrier for holes missed by 0.10 eV on average, which passed narrowly. Most were measured by only one laboratory each, 17 have pure silicon as one side, and only three differ in tin, by up to 10%. The four barriers for electrons all join silicon to alloys with at most 35% germanium, so those in germanium-rich or tin alloys are unchecked, as are junctions of germanium with its tin alloys, the (110) face and the gaps.", "properties": {"barrier for holes": {"bar": "met", "least_change_taken_as_resolved": "0.2 eV"}, "barrier for electrons": {"bar": "missed, with only four measured junctions against the six needed, though those were 0.05 eV off on average", "least_change_taken_as_resolved": "0.2 eV"}}}, "limits": "The atoms are at rest and the interfaces abrupt. Each layer is taken as coherent and uniform, whether or not it could be grown so. This method's gaps are mostly too small, by up to about 0.3 eV in cubic III–V compounds, 0.5 in cubic II–VI ones and 0.9 in ZnO, so it can close a narrow gap that is really open. Against the centre of the top levels in cells of 256 atoms, in r²SCAN without spin–orbit coupling, an alloy's valence edge was mostly within 0.04 eV, but up to 0.12 too low in alloys of very unlike anions, whose highest, partly localised level lay up to 0.18 above it. The small cell also mixes the valleys, so the conduction edge can lie 0.3 eV above the cell's lowest level, and is then uncertain by about 0.1.", "definition": "A barrier is the step in energy that a carrier meets in passing from the first layer into the second, as the mean of the superlattice's two interfaces. For electrons it is the second layer's conduction edge less the first's, and for holes the first layer's valence edge less the second's.", "barriers_eV": {"HSE06": {"electrons": -0.499, "holes": 0.434}, "HSE06 with spin–orbit coupling": {"electrons": -0.499, "holes": 0.52}}, "alignment_as_calculated": "of type II, with electrons in the second layer and holes in the first, whose edges lie 0.21 eV apart", "first_layer": {"material": "Ge", "cell": "four atoms", "unstrained_a_by_Vegards_law_A": 5.65, "mean_strain_in_plane_percent": -0.96, "strain_along_growth_axis_percent": 0.76, "mean_tensile_stress_in_plane_GPa": -1.5, "mean_bond_lengths_A": {"Ge–Ge": 2.437}, "band_gap_eV": {"HSE06": 0.8, "HSE06 with spin–orbit coupling": 0.704}, "HSE06_valleys_above_conduction_edge_eV": {"L": [0.0, 0.0, 0.0, 0.0], "Δ": [0.13, 0.13, 0.3], "Γ": [0.17], "X": [0.34, 0.34, 0.48]}, "r2SCAN_splitting_of_top_two_valence_bands_eV": 0.078, "structure_before_relaxing": {"cell_A": [[3.957, 0.0, 0.0], [0.0, 3.957, 0.0], [0.0, 0.0, 5.701]], "symbols": ["Ge", "Ge", "Ge", "Ge"], "positions_A": [[0.0, 0.0, 0.713], [1.978, 0.0, 2.138], [1.978, 1.978, 3.563], [0.0, 1.978, 4.989]]}, "structure_after_relaxing": {"cell_A": [[3.957, 0.0, 0.0], [0.0, 3.957, 0.0], [0.0, 0.0, 5.693]], "symbols": ["Ge", "Ge", "Ge", "Ge"], "positions_A": [[0.0, -0.0, 0.712], [1.978, 0.0, 2.135], [1.978, 1.978, 3.558], [-0.0, 1.978, 4.981]]}}, "second_layer": {"material": "Si0.71875Ge0.28125", "cell": "one special quasirandom structure of 32 atoms", "unstrained_a_by_Vegards_law_A": 5.493, "mean_strain_in_plane_percent": 1.88, "strain_along_growth_axis_percent": -1.57, "mean_tensile_stress_in_plane_GPa": 3.3, "mean_bond_lengths_A": {"Ge–Ge": 2.443, "Si–Ge": 2.414, "Si–Si": 2.375}, "band_gap_eV": {"HSE06": 0.736, "HSE06 with spin–orbit coupling": 0.725}, "HSE06_valleys_above_conduction_edge_eV": {"Δ": [0.33, 0.33, 0.0], "X": [0.43, 0.41, 0.15], "L": [0.78, 0.78, 0.77, 0.78], "Γ": [2.04]}, "splitting_of_top_two_valence_bands_from_its_parents_under_this_strain_eV": 0.21, "small_cells_own_highest_level_above_the_valence_edge_eV": -0.001, "structure_before_relaxing": {"cell_A": [[7.914, 0.0, 0.0], [0.0, 7.914, 0.0], [0.0, 0.0, 10.796]], "symbols": ["Si", "Si", "Si", "Si", "Ge", "Si", "Si", "Ge", "Si", "Si", "Si", "Si", "Si", "Ge", "Si", "Si", "Ge", "Si", "Si", "Si", "Ge", "Ge", "Ge", "Si", "Si", "Si", "Ge", "Si", "Si", "Si", "Ge", "Si"], "positions_A": [[0.0, 0.0, 0.675], [1.978, 0.0, 2.024], [1.978, 1.978, 3.374], [0.0, 1.978, 4.723], [0.0, 0.0, 6.073], [1.978, 0.0, 7.422], [1.978, 1.978, 8.772], [0.0, 1.978, 10.121], [0.0, 3.957, 0.675], [1.978, 3.957, 2.024], [1.978, 5.935, 3.374], [0.0, 5.935, 4.723], [0.0, 3.957, 6.073], [1.978, 3.957, 7.422], [1.978, 5.935, 8.772], [0.0, 5.935, 10.121], [3.957, 0.0, 0.675], [5.935, 0.0, 2.024], [5.935, 1.978, 3.374], [3.957, 1.978, 4.723], [3.957, 0.0, 6.073], [5.935, 0.0, 7.422], [5.935, 1.978, 8.772], [3.957, 1.978, 10.121], [3.957, 3.957, 0.675], [5.935, 3.957, 2.024], [5.935, 5.935, 3.374], [3.957, 5.935, 4.723], [3.957, 3.957, 6.073], [5.935, 3.957, 7.422], [5.935, 5.935, 8.772], [3.957, 5.935, 10.121]]}, "structure_after_relaxing": {"cell_A": [[7.914, 0.0, 0.0], [0.0, 7.914, 0.0], [0.0, 0.0, 10.813]], "symbols": ["Si", "Si", "Si", "Si", "Ge", "Si", "Si", "Ge", "Si", "Si", "Si", "Si", "Si", "Ge", "Si", "Si", "Ge", "Si", "Si", "Si", "Ge", "Ge", "Ge", "Si", "Si", "Si", "Ge", "Si", "Si", "Si", "Ge", "Si"], "positions_A": [[0.007, -0.021, 0.709], [1.956, -0.004, 2.066], [1.974, 1.994, 3.369], [0.004, 2.008, 4.701], [0.039, 0.004, 6.058], [1.984, 0.0, 7.477], [2.0, 1.966, 8.79], [0.03, 1.982, 10.168], [0.015, 3.977, 0.705], [1.98, 3.96, 2.032], [1.978, 5.92, 3.376], [0.028, 5.906, 4.722], [-0.013, 3.954, 6.057], [1.98, 3.958, 7.429], [1.976, 5.949, 8.813], [0.026, 5.931, 10.175], [3.948, 0.004, 0.687], [5.956, 0.02, 2.033], [5.94, 1.986, 3.366], [3.953, 2.004, 4.694], [3.919, 0.0, 6.05], [5.931, -0.005, 7.428], [5.912, 2.016, 8.789], [3.927, 2.007, 10.146], [3.941, 3.954, 0.684], [5.933, 3.936, 2.0], [5.936, 5.927, 3.374], [3.929, 5.91, 4.715], [3.971, 3.958, 6.05], [5.935, 3.961, 7.381], [5.939, 5.897, 8.813], [3.932, 5.908, 10.153]]}}, "superlattice_before_relaxing": {"cell_A": [[7.914, 0.0, 0.0], [0.0, 7.914, 0.0], [0.0, 0.0, 33.298]], "symbols": ["Ge", "Ge", "Ge", "Ge", "Ge", "Ge", "Ge", "Ge", "Ge", "Ge", "Ge", "Ge", "Ge", "Ge", "Ge", "Ge", "Ge", "Ge", "Ge", "Ge", "Ge", "Ge", "Ge", "Ge", "Ge", "Ge", "Ge", "Ge", "Ge", "Ge", "Ge", "Ge", "Ge", "Ge", "Ge", "Ge", "Ge", "Ge", "Ge", "Ge", "Ge", "Ge", "Ge", "Ge", "Ge", "Ge", "Ge", "Ge", "Si", "Si", "Si", "Si", "Ge", "Si", "Si", "Ge", "Si", "Si", "Si", "Si", "Si", "Ge", "Si", "Si", "Ge", "Si", "Si", "Si", "Ge", "Ge", "Ge", "Si", "Si", "Si", "Ge", "Si", "Si", "Si", "Ge", "Si", "Si", "Si", "Si", "Si", "Si", "Si", "Si", "Si", "Ge", "Si", "Si", "Si", "Si", "Si", "Ge", "Si"], "positions_A": [[0.0, 0.0, 0.712], [1.978, 0.0, 2.135], [1.978, 1.978, 3.558], [0.0, 1.978, 4.981], [0.0, 0.0, 6.404], [1.978, 0.0, 7.828], [1.978, 1.978, 9.251], [0.0, 1.978, 10.674], [0.0, 0.0, 12.097], [1.978, 0.0, 13.52], [1.978, 1.978, 14.944], [0.0, 1.978, 16.367], [0.0, 3.957, 0.712], [1.978, 3.957, 2.135], [1.978, 5.935, 3.558], [0.0, 5.935, 4.981], [0.0, 3.957, 6.404], [1.978, 3.957, 7.828], [1.978, 5.935, 9.251], [0.0, 5.935, 10.674], [0.0, 3.957, 12.097], [1.978, 3.957, 13.52], [1.978, 5.935, 14.944], [0.0, 5.935, 16.367], [3.957, 0.0, 0.712], [5.935, 0.0, 2.135], [5.935, 1.978, 3.558], [3.957, 1.978, 4.981], [3.957, 0.0, 6.404], [5.935, 0.0, 7.828], [5.935, 1.978, 9.251], [3.957, 1.978, 10.674], [3.957, 0.0, 12.097], [5.935, 0.0, 13.52], [5.935, 1.978, 14.944], [3.957, 1.978, 16.367], [3.957, 3.957, 0.712], [5.935, 3.957, 2.135], [5.935, 5.935, 3.558], [3.957, 5.935, 4.981], [3.957, 3.957, 6.404], [5.935, 3.957, 7.828], [5.935, 5.935, 9.251], [3.957, 5.935, 10.674], [3.957, 3.957, 12.097], [5.935, 3.957, 13.52], [5.935, 5.935, 14.944], [3.957, 5.935, 16.367], [0.007, 7.893, 17.787], [1.956, 7.91, 19.144], [1.974, 1.994, 20.448], [0.004, 2.008, 21.779], [0.039, 0.004, 23.136], [1.984, 0.0, 24.555], [2.0, 1.966, 25.869], [0.03, 1.982, 27.247], [0.015, 3.977, 17.784], [1.98, 3.96, 19.111], [1.978, 5.92, 20.454], [0.028, 5.906, 21.8], [7.901, 3.954, 23.136], [1.98, 3.958, 24.507], [1.976, 5.949, 25.891], [0.026, 5.931, 27.253], [3.948, 0.004, 17.765], [5.956, 0.02, 19.111], [5.94, 1.986, 20.445], [3.953, 2.004, 21.772], [3.919, 0.0, 23.129], [5.931, 7.909, 24.507], [5.912, 2.016, 25.867], [3.927, 2.007, 27.225], [3.941, 3.954, 17.763], [5.933, 3.936, 19.078], [5.936, 5.927, 20.452], [3.929, 5.91, 21.793], [3.971, 3.958, 23.128], [5.935, 3.961, 24.459], [5.939, 5.897, 25.891], [3.932, 5.908, 27.232], [0.007, 7.893, 28.6], [1.956, 7.91, 29.957], [1.974, 1.994, 31.261], [0.004, 2.008, 32.592], [0.015, 3.977, 28.597], [1.98, 3.96, 29.924], [1.978, 5.92, 31.267], [0.028, 5.906, 32.614], [3.948, 0.004, 28.578], [5.956, 0.02, 29.924], [5.94, 1.986, 31.258], [3.953, 2.004, 32.585], [3.941, 3.954, 28.576], [5.933, 3.936, 29.891], [5.936, 5.927, 31.265], [3.929, 5.91, 32.606]]}, "superlattice_after_relaxing": {"cell_A": [[7.914, 0.0, 0.0], [0.0, 7.914, 0.0], [0.0, 0.0, 33.298]], "symbols": ["Ge", "Ge", "Ge", "Ge", "Ge", "Ge", "Ge", "Ge", "Ge", "Ge", "Ge", "Ge", "Ge", "Ge", "Ge", "Ge", "Ge", "Ge", "Ge", "Ge", "Ge", "Ge", "Ge", "Ge", "Ge", "Ge", "Ge", "Ge", "Ge", "Ge", "Ge", "Ge", "Ge", "Ge", "Ge", "Ge", "Ge", "Ge", "Ge", "Ge", "Ge", "Ge", "Ge", "Ge", "Ge", "Ge", "Ge", "Ge", "Si", "Si", "Si", "Si", "Ge", "Si", "Si", "Ge", "Si", "Si", "Si", "Si", "Si", "Ge", "Si", "Si", "Ge", "Si", "Si", "Si", "Ge", "Ge", "Ge", "Si", "Si", "Si", "Ge", "Si", "Si", "Si", "Ge", "Si", "Si", "Si", "Si", "Si", "Si", "Si", "Si", "Si", "Ge", "Si", "Si", "Si", "Si", "Si", "Ge", "Si"], "positions_A": [[0.002, 0.005, 0.674], [1.978, 0.008, 2.111], [1.978, 1.977, 3.547], [-0.003, 1.978, 4.968], [-0.001, -0.002, 6.393], [1.979, -0.0, 7.82], [1.98, 1.978, 9.249], [0.0, 1.977, 10.676], [-0.0, -0.001, 12.107], [1.978, -0.003, 13.535], [1.972, 1.982, 14.951], [0.005, 1.976, 16.397], [0.003, 3.951, 0.684], [1.98, 3.948, 2.116], [1.979, 5.936, 3.532], [0.0, 5.935, 4.961], [-0.001, 3.958, 6.393], [1.979, 3.957, 7.821], [1.98, 5.936, 9.249], [-0.0, 5.938, 10.674], [-0.001, 3.958, 12.097], [1.971, 3.96, 13.528], [1.973, 5.932, 14.965], [-0.001, 5.938, 16.409], [3.955, 0.008, 0.676], [5.936, 0.001, 2.106], [5.935, 1.978, 3.536], [3.959, 1.978, 4.968], [3.958, -0.001, 6.393], [5.935, -0.001, 7.821], [5.935, 1.978, 9.249], [3.957, 1.979, 10.681], [3.958, -0.001, 12.109], [5.936, -0.0, 13.537], [5.942, 1.98, 14.961], [3.952, 2.004, 16.372], [3.953, 3.949, 0.675], [5.933, 3.955, 2.108], [5.934, 5.936, 3.533], [3.957, 5.936, 4.962], [3.958, 3.958, 6.392], [5.935, 3.958, 7.822], [5.935, 5.936, 9.249], [3.958, 5.935, 10.679], [3.958, 3.958, 12.11], [5.943, 3.958, 13.533], [5.942, 5.934, 14.963], [3.959, 5.911, 16.385], [0.005, 7.92, 17.785], [1.952, 7.916, 19.144], [1.974, 1.998, 20.447], [0.007, 2.01, 21.784], [0.041, 0.004, 23.14], [1.985, -0.001, 24.561], [2.001, 1.966, 25.874], [0.031, 1.985, 27.254], [0.001, 3.951, 17.77], [1.976, 3.955, 19.092], [1.972, 5.916, 20.442], [0.031, 5.905, 21.802], [7.902, 3.955, 23.139], [1.98, 3.958, 24.511], [1.977, 5.948, 25.898], [0.027, 5.929, 27.26], [3.952, 0.006, 17.786], [5.962, 0.027, 19.118], [5.941, 1.986, 20.457], [3.951, 2.005, 21.775], [3.917, -0.003, 23.128], [5.93, 7.908, 24.51], [5.911, 2.019, 25.871], [3.926, 2.01, 27.233], [3.957, 3.952, 17.771], [5.938, 3.93, 19.088], [5.943, 5.929, 20.452], [3.926, 5.909, 21.783], [3.969, 3.96, 23.127], [5.935, 3.963, 24.46], [5.939, 5.895, 25.897], [3.931, 5.905, 27.239], [0.006, 7.892, 28.602], [1.956, 7.91, 29.955], [1.973, 1.979, 31.272], [-0.002, 1.983, 32.595], [0.018, 3.979, 28.611], [1.981, 3.961, 29.95], [1.979, 5.935, 31.284], [0.022, 5.93, 32.621], [3.949, 0.003, 28.581], [5.956, 0.019, 29.925], [5.94, 1.983, 31.257], [3.959, 1.977, 32.585], [3.937, 3.955, 28.589], [5.932, 3.937, 29.899], [5.934, 5.93, 31.271], [3.933, 5.937, 32.621]]}, "run_times": ["r²SCAN+rVV10 relaxation of a strained layer in VASP, 2 runs (4 to 32 atoms): 183 to 857 s each on 16 vCPUs (AMD EPYC, Intel Xeon).", "r²SCAN and HSE06 levels of a strained layer in VASP, 2 runs (4 to 32 atoms): 183 to 836 s each on 16 vCPUs (Intel Xeon).", "r²SCAN levels of a strained layer, without and with spin–orbit coupling, in VASP, 2 runs (4 to 32 atoms): 90 to 352 s each on 16 vCPUs (AMD EPYC).", "r²SCAN relaxation of the superlattice in VASP (96 atoms): 1,159 s on 60 vCPUs (Intel Xeon)."]}